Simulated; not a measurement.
{"formula": "NbW4Ir5", "space_group": "P4/mmm", "property": "Mössbauer parameters", "of": {"nucleus": "193Ir"}, "method": {"name": "r²SCAN", "program": "dft", "known_error": "These runs use's own PAW data, which differ from the ground state's."}, "notes": ["Spin–orbit coupling is left out, which can move the gradients at and beside W and Ir. In our tests it moved some heavy elements' by next to nothing, and Bi's in Bi₂Se₃ by over half."], "caution": "Some of these results are doubtful; see the notes after them.", "values": {"sites": {"Ir1": {"isomer_shift_mm_per_s": 0.75, "quadrupole_splitting_mm_per_s": -0.8, "Vzz_1e21_V_per_m2": -5.21, "asymmetry": 0, "Vzz_axis": "along c"}, "Ir2": {"isomer_shift_mm_per_s": 0.98, "quadrupole_splitting_mm_per_s": -0.16}, "Ir3": {"isomer_shift_mm_per_s": 0.74, "quadrupole_splitting_mm_per_s": -0.71, "Vzz_1e21_V_per_m2": -4.6, "asymmetry": 0, "Vzz_axis": "along c"}}, "mean_isomer_shift_mm_per_s": 0.84}, "structure": {"cell": {"a": 2.776, "c": 19.559}, "sites": [["Nb", "1a", 0, 0, 0], ["W", "2g", 0, 0, 0.2009], ["W", "2g", 0, 0, 0.4004], ["Ir", "1d", 0.5, 0.5, 0.5], ["Ir", "2h", 0.5, 0.5, 0.1049], ["Ir", "2h", 0.5, 0.5, 0.3019]], "relaxed_in": "r²SCAN", "starting_structure": "a calculated one from the Alexandria database"}, "ground_state": {"method": "r²SCAN", "program": "dft", "energy_above_hull_meV_per_atom": 43, "magnetic_order": "none"}, "notes_on_the_results": {"notes": ["The parameters are for atoms at rest. Velocities are for the γ ray of 73 keV. The splitting has the sign of eQVzz, for the ground level's tabulated quadrupole moment Q of +751 mb (Stone, IAEA, INDC(NDS)-0833, 2021). A site's number counts its element's sites in the structure's order.", "At Ir1, a coarser mesh of k-points changes the quadrupole splitting by 0.04 mm/s.", "At Ir2, a coarser mesh of k-points changes the quadrupole splitting by 0.05 mm/s.", "So its gradient, in 10²¹ V/m², isn't given as a value: Vzz = −1.04 along c and η = 0.", "At Ir3, a coarser mesh of k-points changes the quadrupole splitting by 0.04 mm/s.", "By Löwdin's projections in the DFT code, Ir1's d orbitals hold 7.87 electrons, and dxy + dx²−y² − (dxz + dyz)/2 − dz² is +0.02, with z along the axis of Vzz; Ir2's d orbitals hold 7.87 electrons, and dxy + dx²−y² − (dxz + dyz)/2 − dz² is +0.03, with z along the axis of Vzz; Ir3's d orbitals hold 7.88 electrons, and dxy + dx²−y² − (dxz + dyz)/2 − dz² is +0.02, with z along the axis of Vzz. These counts move charge from anions to cations, so they compare only between sites with like neighbours, and to about 0.03 electron. A positive imbalance makes Vzz more positive, but uneven p orbitals, which aren't counted, often outweigh it.", "The isomer shift is against Ir metal, from the density at the nucleus by a straight line that is fitted to the measured shifts of 7 sites. So few sites make the known error itself unsure, and five of them are complex ions, which we calculated in salts of our own choice."]}, "run_times": {"this_property": ["r²SCAN single point with electric field gradients (10 atoms, 2,646 k-points): 2.9 min on 4 vCPUs (Intel Xeon).", "r²SCAN single point with electric field gradients on a coarser k-mesh as a check (10 atoms, 1,296 k-points): 37 s on 4 vCPUs (Intel Xeon).", "r²SCAN single point (10 atoms, 676 k-points): 26 s on 4 vCPUs (Intel Xeon).", "Together these used 16 vCPU-minutes."]}}